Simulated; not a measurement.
{"formula": "Rb2Ag2SnCl6", "space_group": "C2/m", "property": "refractive index and optical absorption", "method": {"name": "r²SCAN+rVV10 by independent particles, moved to HSE06's gap, without excitons, local fields, phonons or spin–orbit coupling", "program": "dft", "known_error": "In our tests on 54 crystals with direct gaps over 1.2 eV, it missed the refractive index measured below the gap by 3% on average, while Abbe numbers were about a quarter too high, and absorption near the edge was often only half the measured."}, "notes": ["The onsets share the error of HSE06's gap. In our tests on 80 compounds of Cu or Ag, HSE06 missed the measured gap by 0.35 eV on average, and was usually too narrow.", "Coordinates of k are in the reciprocal axes of the conventional cell.", "The remaining notes are on the crystal's structure and ground state.", "r²SCAN+rVV10 puts Cu's and Ag's filled d levels too high, so such a compound's gap is typically 1 to 2 eV too narrow, and can close."], "values": {"refractive_index_at_long_wavelengths": 1.89, "electronic_permittivity": 3.59, "refractive_index_at_589_nm": 1.97, "refractive_index_at_589_nm_by_polarisation": {"along b": 1.93, "at 3° from c": 1.93, "nearly perpendicular to the bc plane": 2.05}, "birefringence_at_long_wavelengths": 0.094, "birefringence_at_589_nm": 0.118, "abbe_number": 13, "onset_of_direct_absorption_at_1_per_μm_eV": 3.16, "onset_above_band_gap_eV": 0.03, "onset_of_direct_absorption_at_10_per_μm_eV": 3.55, "direct_absorption_at_589_nm_per_μm": 0, "efficiency_of_an_ideal_solar_cell_0.5_μm_thick_by_direct_absorption_percent": 2.9}, "structure": {"cell": {"a": 13.979, "b": 7.356, "c": 7.239, "beta": 118.27}, "sites": [["Rb", "4i", 0.2417, 0, 0.6889], ["Ag", "4i", 0.4223, 0, 0.2887], ["Sn", "2a", 0, 0, 0], ["Cl", "4i", 0.2242, 0, 0.123], ["Cl", "8j", 0.0606, 0.257, 0.3221]], "relaxed_in": "r²SCAN+rVV10", "starting_structure": "a calculated one from the Alexandria database"}, "ground_state": {"method": "r²SCAN+rVV10", "program": "dft", "energy_above_hull_meV_per_atom": 141, "magnetic_order": "none"}, "notes_on_the_results": {"notes": ["Every transition is moved up by 0.63 eV, which makes the least direct gap 3.13 eV, as in HSE06. That is also its band gap.", "The transition across r²SCAN+rVV10's least direct gap, at the zone-boundary point k = (0, 0, 0.5), is allowed: its Kane energy 2|p|²/m is 1.99 eV, as a mean over polarisations.", "Some polarisation reaches 1 per μm at 3.13 eV, and at 3.50 eV all of them do, a spread of 0.37 eV. The first polarisation lies at 47° from c and the last at 28° from c, 75° apart.", "Up to 10 eV, the mean ε₂, smoothed by 0.1 eV, has peaks of 2.3 at 3.9 eV, 2.9 at 5.4 eV and 3.3 at 7.2 eV.", "Sunlight (AM1.5G) offers 1.3 mA/cm² above the band gap of 3.13 eV, of which a film 500 nm thick on a mirror, with no reflection at its front, absorbs 1.1. With only the radiative loss of a perfect absorber with that gap, a film's efficiency would be 2.9%."]}, "run_times": {"this_property": ["HSE06 single point with band energies (11 atoms, 30 k-points, bands at 5 k-points): 16 s on 16 vCPUs (Intel Xeon).", "r²SCAN+rVV10 single point with independent-particle optics (11 atoms, 60 k-points, 114 bands, k·p interpolation between the k-points): 69 s on 4 vCPUs (Intel Xeon).", "r²SCAN+rVV10 single point with independent-particle optics (11 atoms, 60 k-points, 1 k-point for the optics, 25 empty bands): 49 s on 4 vCPUs (Intel Xeon).", "Together these used 12 vCPU-minutes."]}}